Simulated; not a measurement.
{"formula": "Gd2CoSi2", "space_group": "C2/m", "property": "Mössbauer parameters", "of": {"nucleus": "155Gd"}, "method": {"name": "r²SCAN", "program": "dft", "known_error": "In our tests its isomer shifts missed 17 measured ones by 0.02 mm/s on average, of a range of 0.7."}, "notes": ["The parameters are for atoms at rest. Velocities are for the γ ray of 86.5 keV. The coupling is eQVzz, for the ground level's tabulated quadrupole moment Q of +1270 mb (Stone, IAEA, INDC(NDS)-0833, 2021). A site's number counts its element's sites in the structure's order.", "The isomer shift is against a source in SmPd₃, from the density at the nucleus by a straight line that is fitted to the measured shifts of 17 sites. Thirteen of those sites are in closely related silicides, and none is in an oxide. In our tests on three metals, Vzz was 0.4 to 1.6 times the measured one.", "Spin–orbit coupling is left out, which can move the gradients at and beside Gd. In our tests it moved some heavy elements' by next to nothing, and Bi's in Bi₂Se₃ by over half.", "The gradients are those of the magnetic state, whose order, uneven filling of the orbitals or slight distortion can give a site a gradient or an asymmetry that the structure's symmetry forbids.", "Where the asymmetry is near 1, the signs and Vzz's axis say little.", "The remaining notes are on the crystal's structure and ground state.", "r²SCAN puts the magnetic metals Cr, Fe and Co too low in energy beside many of their compounds, so one that has been made can seem unstable, most of all where that element is among its competing phases.", "r²SCAN can give a metal moments that are too large, or that the real one lacks, and can choose the wrong order."], "structure": {"cell": {"a": 10.513, "b": 4.173, "c": 10.127, "beta": 119.47}, "sites": [["Gd", "4i", 0.0001, 0, 0.1737], ["Gd", "4i", 0.1891, 0, 0.6005], ["Co", "4i", 0.2728, 0, 0.1237], ["Si", "4i", 0.3458, 0, 0.9356], ["Si", "4i", 0.5017, 0, 0.6267]], "relaxed_in": "r²SCAN", "starting_structure": "a measured one from the Crystallography Open Database"}, "values": {"sites": {"Gd1": {"isomer_shift_mm_per_s": 0.38, "quadrupole_coupling_mm_per_s": -1.05, "Vzz_1e21_V_per_m2": -2.38, "asymmetry": 0.68, "Vzz_axis": "at 49° to its shortest bond (to Si)"}, "Gd2": {"isomer_shift_mm_per_s": 0.39, "quadrupole_coupling_mm_per_s": 2.66, "Vzz_1e21_V_per_m2": 6.05, "asymmetry": 0.95, "Vzz_axis": "along b"}}, "mean_isomer_shift_mm_per_s": 0.39}, "ground_state": {"method": "r²SCAN", "program": "dft", "energy_above_hull_meV_per_atom": 33, "magnetic_order": "ferrimagnetic"}, "notes_on_the_results": {"notes": ["No hyperfine field is given, since in our tests at Eu and Gd its contact part was 3 to 8 times the whole measured field."]}, "run_times": {"this_property": ["r²SCAN single point with electric field gradients, 2 runs (10 atoms, spin-polarised): 1.9 min (1,080 k-points) and 5.5 min (2,160 k-points) on 16 vCPUs (AMD EPYC)."]}}